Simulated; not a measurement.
{"formula": "Li2IrO3", "space_group": "P-1", "property": "the electronic and static permittivities, Born charges and optical vibrations at Γ", "method": {"name": "the dielectric response, starting from the crystal as relaxed in B3LYP", "program": "our DFT code", "run_in": "B3LYP", "as_run": ["Our DFT code calculated the response to a field and the vibrations at Γ by perturbation theory in B3LYP, for the relaxed crystal. The force constants come from a coarser k-mesh than usual, and are corrected by the change that r²SCAN shows between the two."], "by_quantity": ["birefringence: B3LYP, of the electrons alone, at long wavelengths; in size", "refractive index: B3LYP, of the electrons alone, at long wavelengths"], "in_general": "Perturbation theory gives the electronic permittivity and, except in most magnets, the Born charges. Where it can't take the ground state's functional, another stands in. Harmonic vibrations give the ions' part. Against measurements, r²SCAN's electronic permittivity was typically 5% off (HSE06's 2%), at worst 31% high or 66% low, and the top frequency 3%. Across 120 crystals, r²SCAN's static permittivity was typically 4% off below 20, and 21% above. Our DFT code gives the electrons' response and force constants. A repeat uses VASP. Our own scripts take slopes where runs give only forces or Berry phases, impose symmetry and sum rules, find the modes, and apply Gonze and Lee's formulas."}, "notes": ["Our DFT code calculated the response to a field and the vibrations at Γ by perturbation theory in B3LYP, for the relaxed crystal. The force constants come from a coarser k-mesh than usual, and are corrected by the change that r²SCAN shows between the two."], "caution": "Some of these results are doubtful; see the notes after them.", "structure": {"cell": {"a": 4.976, "b": 4.992, "c": 5.102, "alpha": 80.68, "beta": 72.91, "gamma": 64.83}, "sites": [["Li", "1a", 0, 0, 0], ["Li", "1f", 0.5, 0, 0.5], ["Li", "2i", 0.1432, 0.6895, 0.504], ["Ir", "2i", 0.347, 0.3466, 0.9978], ["O", "2i", 0.0651, 0.3527, 0.7816], ["O", "2i", 0.2755, 0.9999, 0.2188], ["O", "2i", 0.4026, 0.6838, 0.7425]], "relaxed_in": "B3LYP", "starting_structure": "a calculated one from the Open Quantum Materials Database"}, "values": {"electronic_permittivity": 5.88, "static_permittivity": null, "refractive_index": 2.425, "birefringence": 0.976, "lowest_optical_vibration_at_Γ_in_cm⁻¹": -82, "highest_vibration_at_Γ_without_the_longitudinal_shift_in_cm⁻¹": 688, "highest_vibration_at_Γ_with_the_longitudinal_shift_in_cm⁻¹": 745}, "notes_on_the_results": {"notes": ["Electronic permittivity ε∞, with the ions held: principal values of 3.60, 5.79 and 8.25, with a mean of 5.88. Well below the gap and above the vibrations, the mean gives a refractive index of 2.425, and the birefringence is 0.976.", "Born charges in e, as means over directions, with their range over an element's sites: Li +1.10 to +1.37, Ir +2.77, O −2.06 to −1.22.", "The static permittivity is too unsure to count as a result. A vibration at Γ is imaginary, at 82i cm⁻¹, so in B3LYP the crystal would distort, unless zero-point motion or heat holds it. The ions' response holds only at a minimum. Moving the atoms along the vibration at 82i cm⁻¹ would lower the space group to P1. From the electrons and the real vibrations alone, the static permittivity would be principal values of 9.02, 11.4 and 17.3, with a mean of 12.6.", "Optical vibrations at Γ, without the longitudinal shift, run from 82i to 688 cm⁻¹, and number 33. The lowest one's kinetic energy is 92% Li, and the highest one's 100% O. With the field that a long polar wave brings, the highest frequency in any direction is 745 cm⁻¹, and that vibration's kinetic energy is 80% O and 12% Li.", "By site, the lowest vibration's kinetic energy is 50% Li3 and 39% Li2."], "on_the_method": {"caveats": ["The static permittivity is too unsure to count as a result. A vibration at Γ is imaginary, at 82i cm⁻¹, so in B3LYP the crystal would distort, unless zero-point motion or heat holds it."]}}, "run_times": {"this_calculation": ["Our DFT code, B3LYP DFPT Γ-point phonons with their ground state (24 atoms, 24 k-points): 28 min on 16 vCPUs (AMD EPYC).", "Our DFT code, r²SCAN DFPT Γ-point phonons with their ground state, 2 runs (24 atoms): 22 s (24 k-points) and 1.7 min (196 k-points) on 16 vCPUs (AMD EPYC).", "Our DFT code, B3LYP single point (24 atoms, 40 k-points): 18 s on 16 vCPUs (AMD EPYC).", "Our DFT code, B3LYP DFPT permittivity and Born charges with their ground state (24 atoms, 40 k-points): 9.1 min on 16 vCPUs (AMD EPYC).", "Together these used 11 vCPU-hours."]}}